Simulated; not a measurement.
{"formula": "SrBi2Ta2O9", "space_group": "Cmc2_1", "property": "point defect", "of": {"defect": "O vacancy", "site": ["O", "4a", 0, 0.2068, 0.4828]}, "method": {"name": "DD-RSH-CAM supercell at one k-point, with the atoms relaxed from where r²SCAN left them after a search in PBEsol, and corrected for its size, with r²SCAN's changes of energy in a larger supercell of 252 atoms", "program": "VASP 6.6.1, with our DFT code for the band gap and the permittivities, and pydefect 0.10.1 for the correction", "known_error": "Seven anion vacancies' levels were 0.2 eV from measured ones on average; those tests had no larger supercell and no relaxation in the hybrid."}, "notes": ["An element's sites are numbered in the order in which the structure lists them."], "caution": "Some of these results are doubtful; see the notes after them.", "values": {"stable_charges": null, "transition_levels": null}, "structure": {"cell": {"a": 25.136, "b": 5.553, "c": 5.558}, "sites": [["Sr", "4a", 0, 0.2479, 0], ["Bi", "8b", 0.1999, 0.2819, 0.0865], ["Ta", "8b", 0.0833, 0.2521, 0.4971], ["O", "4a", 0, 0.2068, 0.4828], ["O", "8b", 0.0675, 0.491, 0.7453], ["O", "8b", 0.0836, 0.0132, 0.2252], ["O", "8b", 0.1567, 0.317, 0.4772], ["O", "8b", 0.2502, 0.0203, 0.2954]], "relaxed_in": "r²SCAN", "starting_structure": "a measured one from the Crystallography Open Database"}, "ground_state": {"method": "r²SCAN", "program": "our DFT code", "energy_above_hull_meV_per_atom": 0, "magnetic_order": "none"}, "notes_on_the_results": {"notes": ["Charges from +2 to 0 were calculated, in a supercell of 112 atoms whose images lie 11.1 Å apart. There, at one mean-value k-point, away from Γ, VASP relaxed 17 defect structures with PBEsol, and then, with r²SCAN, the best at each charge that the defect held. A relaxation stops, often at its first step in the second functional, once it is predicted to gain under 4 meV more in the first or 8 meV in the second, and that gain is counted. One that runs out of steps may have up to 50 meV left. The size correction (after Kumagai and Oba) uses a static permittivity of 66 to 86 by axis. Each of three sites of O had its own search through the charges. The numbers here are for the site O1, on which the defect costs least in r²SCAN, to within 0.1 eV, in mid-gap. Of the five sites that O has, only three were calculated.", "VASP then relaxed the perfect cell and two of the defect's structures in DD-RSH-CAM, on the same lattice. The perfect cell's atoms moved by up to 0.10 Å, which gained 0.75 eV, and the defect's structures were given the same moves beforehand. The valence-band top is the perfect cell's highest level, moved by r²SCAN's step from its k-point to the true top. The gap of 4.54 eV is DD-RSH-CAM's by our DFT code on r²SCAN's structure, plus the 0.02 eV by which relaxing widened it at the cell's k-point. These values leave out spin–orbit coupling, which narrows the ground state's gap by 0.02 eV. DD-RSH-CAM's share of exact exchange falls from 100% at short range to 19% at long range, which is the inverse of the crystal's electronic permittivity, and is half way between at 0.4 Å. Where a band edge is made of d levels whose shell isn't full, DD-RSH-CAM's gap can be far too wide: by 1 to 3 eV in the monoxides from MnO to NiO (Liu et al., 2020, J. Phys.: Condens. Matter 32, 015502). In our tests it is 0.7 eV too wide in TiO₂, whose shell is empty, and in LiCoO₂, whose cobalt has no moment, it is 6.5 eV where HSE06 gives 4.2.", "With r²SCAN, VASP also relaxed the states that are stable or nearly so in a larger supercell, of 252 atoms whose images lie 15.1 Å apart, and corrected them likewise. That changed their energies by −0.02 eV at +2. DD-RSH-CAM wasn't run in that cell, and its energies at those charges are given the same changes.", "Its levels in DD-RSH-CAM aren't settled, since at a charge of +1 a carrier has a wide orbital, which in so small a cell gains up to 0.3 eV too much by exchange with itself.", "Counting from the valence-band top, the study from r²SCAN's energies, in HSE06's gap of 3.8 eV, has (+2/+1) shallow, under 0.01 eV from the conduction-band bottom by a hydrogen-like model; (+1/0) shallow, under 0.01 eV from the conduction-band bottom by a hydrogen-like model.", "These further numbers aren't settled. By DD-RSH-CAM's own states, at +2 and +1, (+2/+1) lies 0.27 eV below the conduction-band bottom. The energy of so spread an electron depends on the cell. At its one k-point, the perfect crystal's lowest empty level lies 0.25 eV above the conduction-band bottom, and the electron gains up to 0.30 eV by exchange with itself.", "The remaining notes are on the crystal's structure and ground state.", "Without spin–orbit coupling, a wide gap in r²SCAN of an oxide of Bi is typically within about 10% of the measured edge of absorption."]}, "run_times": {"this_property": ["Our DFT code, r²SCAN DFPT permittivity and Born charges with their ground state (28 atoms, 48 k-points, further k-points of its own for the field's response): 35 s on 16 vCPUs (AMD EPYC).", "Our DFT code, RPA@r²SCAN dielectric matrix at one q-point with its ground state (28 atoms, 4 k-points, 1,618 empty bands, 150 eV screening cutoff): 56 s on 16 vCPUs (AMD EPYC).", "Our DFT code, DD-RSH-CAM single point (28 atoms, 36 k-points): 3.8 min on 16 vCPUs (AMD EPYC).", "Our DFT code, DD-RSH-CAM's screened stand-in single point with band energies, 2 runs (28 atoms, 36 k-points): 3.5 min (bands at 1 k-point) and 4.6 min (bands at 3 k-points) on 16 vCPUs (AMD EPYC).", "Our DFT code, r²SCAN single point (28 atoms, 36 k-points): 13 s on 4 vCPUs (AMD EPYC).", "Our DFT code, HSE06 single point with band energies (28 atoms, 36 k-points, bands at 3 k-points): 3.7 min on 16 vCPUs (AMD EPYC).", "Our DFT code, r²SCAN single point with band energies (28 atoms, 72 k-points, bands at 4 k-points): 10 s on 16 vCPUs (AMD EPYC).", "Our DFT code, r²SCAN DFPT Γ-point phonons, permittivity and Born charges with their ground state (28 atoms, 48 k-points, further k-points of its own for the field's response): 2.9 min on 16 vCPUs (AMD EPYC).", "pydefect, finite-size charge corrections, 24 runs: 2 to 4 s each on 4 vCPUs, summing to 55 s.", "Its runs, timed or not, include those on the perfect crystal, and the semilocal search for the defect's structures."]}}